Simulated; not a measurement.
{"formula": "LiZnSb", "space_group": "F-43m", "property": "Seebeck coefficient against doping and temperature", "of": {"carriers": "holes"}, "method": {"name": "Boltzmann equation at a constant relaxation time, on HSE06's bands with spin–orbit coupling, as our own script fitted them to its levels and r²SCAN's", "program": "The DFT code and BoltzTraP2 26.3.1", "known_error": "In our only tests with gaps over 1 eV in r²SCAN, on three oxides and TiCoSb, whose gaps reach 2.2 eV, it fell short of all 14 measured coefficients, typically by a third."}, "notes": ["Each mass is that of one parabolic band with as many holes and the same conductivity or Seebeck coefficient.", "While one sign of carrier conducts, the coefficient depends on how the relaxation time changes with energy, and not on its length. The second set of values has scattering in proportion to the density of states, which in doped crystals missed measurements by more, nearly always falling short, and sometimes had the wrong sign.", "Doping only moves the Fermi level in the static crystal's bands, which is crude at 10²¹ per cm³. Phonon drag and polarons are left out, and whether the crystal can be so doped or so heated isn't calculated.", "The remaining notes are on the crystal's structure and ground state.", "The gap in r²SCAN is typically 20 to 30% too narrow, by our tests.", "With spin–orbit coupling a gap in r²SCAN is usually too narrow, so it needn't be nearer the real one than the gap without."], "caution": "Some of these results are doubtful; see the notes after them.", "values": {"net_doping_per_cm3": [1e+18, 1e+19, 1e+20, 1e+21], "seebeck_coefficient_microvolt_per_K": {"300 K": [378, 192, 65, null], "600 K": [478, 285, 123, null], "900 K": [541, 348, 172, null]}, "seebeck_coefficient_with_scattering_by_density_of_states_microvolt_per_K": {"300 K": [326, 143, 29, null], "600 K": [415, 222, 66, null], "900 K": [470, 275, 103, null]}, "conductivity_over_relaxation_time_1e18_per_ohm_m_s": {"300 K": [0.11, 1.1, 9.5, null], "600 K": [0.1, 1.0, 9.1, null], "900 K": [0.094, 0.93, 8.6, null]}, "undoped_seebeck_coefficient_microvolt_per_K": {"600 K": 100, "900 K": 22}, "undoped_seebeck_coefficient_with_scattering_by_density_of_states_microvolt_per_K": {"600 K": 622, "900 K": 464}, "undoped_conductivity_over_relaxation_time_1e18_per_ohm_m_s": {"600 K": 7.8e-05, "900 K": 0.0069}, "undoped_carriers_of_each_sign_per_cm3": {"600 K": 430000000000000.0, "900 K": 4.1e+16}, "fermi_level_below_the_valence_band_top_eV": {"300 K": [-0.05, 0.02, 0.17, null], "600 K": [-0.16, -0.03, 0.15, null], "900 K": [-0.29, -0.11, 0.12, null]}, "conductivity_mass_in_electron_masses": {"300 K": [0.25, 0.26, 0.3, null], "600 K": [0.28, 0.28, 0.31, null], "900 K": [0.3, 0.3, 0.33, null]}, "seebeck_mass_in_electron_masses": {"300 K": [0.41, 0.41, 0.48, null], "600 K": [0.45, 0.45, 0.5, null], "900 K": [0.49, 0.5, 0.54, null]}, "highest_power_factor_over_relaxation_time_1e10_W_per_m_K2_s": {"300 K": 4.4, "600 K": 15, "900 K": 32}, "doping_at_that_power_factor_per_cm3": {"300 K": 3e+19, "600 K": 8e+20, "900 K": 9e+20}, "seebeck_coefficient_at_that_power_factor_microvolt_per_K": {"300 K": 127, "600 K": 51, "900 K": 74}, "with_a_coefficient_of_at_least_100_microvolt_per_K": {"highest_power_factor_over_relaxation_time_1e10_W_per_m_K2_s": {"600 K": 14, "900 K": 30}, "doping_at_that_power_factor_per_cm3": {"600 K": 2e+20, "900 K": 4e+20}, "seebeck_coefficient_at_that_power_factor_microvolt_per_K": {"600 K": 101, "900 K": 100}}, "gap_of_these_bands_eV": 1.17}, "structure": {"cell": {"a": 6.344}, "sites": [["Li", "4a", 0, 0, 0], ["Zn", "4b", 0.5, 0.5, 0.5], ["Sb", "4c", 0.25, 0.25, 0.25]], "relaxed_in": "r²SCAN", "starting_structure": "a calculated one from the Materials Cloud three-dimensional crystals database, as copied in the data set Massive Atomic Diversity"}, "ground_state": {"method": "r²SCAN", "program": "dft", "energy_above_hull_meV_per_atom": 10, "magnetic_order": "none"}, "notes_on_the_results": {"notes": ["The bands are r²SCAN's, corrected by a fit to HSE06's own levels at 58 k-points. Near the edges the fit misses a point that is left out of it by about 5 meV, on average.", "The bands have a gap of 1.17 eV, against a gap of 1.02 eV in r²SCAN with spin–orbit coupling.", "Within 0.3 eV of their top, the valence bands have maxima at Γ (one valley, shared by 2 bands).", "The sums count the calculated bands' states within 1.2 eV of the band edges, with BoltzTraP2's limit on the Fermi function's argument (fd._FD_XMAX) set to 60. For the second set, our script finds the mean squared velocity at each energy in bins of 0.005 meV, on up to eight randomly shifted k-meshes.", "BoltzTraP2 interpolated the bands from 225 k-points that symmetry leaves distinct, and misses further points near the edges by about 1 meV. As a check, the sums were repeated with those further points in the interpolation, with other random shifts. That changes the given tables of Seebeck coefficients and conductivities by 1% or less, with a coefficient's size taken as at least 86 μV/K and at most 500.", "The undoped values hang on the gap, and the coefficient above all on the assumption that electrons and holes have the same relaxation time. At 600 and 900 K they hold only for a perfect crystal, since a real one's defects can outnumber so few carriers. At 300 K so few carriers cross the gap that they aren't given.", "A null Seebeck coefficient at one doping is where the Fermi level would lie over 0.5 eV beyond the gap, which wasn't calculated.", "The highest power factor is sought among the dopings of 10¹⁷ to 10²¹ per cm³ that give the coefficient the carriers' own sign, and leave the Fermi level within 0.5 eV of the gap. At 600 and 900 K it is still rising at one of those limits. At 600 and 900 K its coefficient is under 100 μV/K in size, so the carriers' own conduction of heat would leave a poor thermoelectric.", "The remaining notes are on the crystal's structure and ground state.", "The crystal lies 10 meV per atom above another structure of this formula, one from Alexandria in space group F-43m too but with its atoms arranged differently.", "Another structure of this formula, one from the Materials Project in space group P6_3mc, lies 6 meV per atom below the crystal."]}, "run_times": {"this_property": ["r²SCAN+SOC single point with band energies, 5 runs (3 atoms, 5×5×5 k-mesh): from 8 s (bands at 10 k-points) to 28 s (bands at 140 k-points) on 4 vCPUs (Intel Xeon), summing to 84 s.", "Gaussian-process model of a hybrid's correction to the bands, 3 runs: 2 s each on 4 vCPUs (AMD EPYC), summing to 6 s.", "HSE06+SOC single point with band energies, 2 runs (3 atoms, 5×5×5 k-mesh, light settings): 23 s (bands at 28 k-points) and 43 s (bands at 20 k-points) on 16 vCPUs (Intel Xeon).", "BoltzTraP2, band interpolation and Boltzmann transport, 2 runs (3 atoms, 10 bands): 47 s (225 irreducible k-points) and 50 s (261 irreducible k-points) on 4 vCPUs (Intel Xeon).", "BoltzTraP2, band interpolation and search for valleys (3 atoms, 10 bands, 225 irreducible k-points): 30 s on 4 vCPUs (AMD EPYC).", "Together these used 32 vCPU-minutes."]}}